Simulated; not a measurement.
{"material": "amorphous Ta₀.₈Hf₀.₂O₂.₄ on monolayer WSe₂", "family": "amorphous insulators on monolayer channels", "design": {"channel": "WSe2", "host": "Ta", "guest": "Hf", "share": 0.2, "nitrogen": 0}, "what": "one cell of amorphous Ta₀.₈Hf₀.₂O₂.₄", "formula": "Hf6Ta24O72", "method": "Quenched from the melt with the learned potential PET-MAD, which also gave the vibrations, and relaxed with its cell in r²SCAN (our DFT code). The gap with vibrations is from one snapshot, so its difference from the gap at rest is noisy. A gap is at Γ. It passes over one filled level for every 20 anions, and up to as many empty ones that are spread over fewer than ten atoms. The optical permittivity is from r²SCAN in VASP.", "check_against_measurements": {"summary": "This method failed its check, against 20 barriers for holes by photoemission on MoS₂ and WS₂ of one or more layers. A change of insulator was 1.31 eV off (root mean square), where 0.5 was allowed and predicting no change gives 1.28. The values were 1.0 eV off, and the worst, one each of TiO₂ and ZnO, 2.5 eV. Three changes of channel on silica were 0.95 eV off, against 0.57. Six conduction edges by internal photoemission were from 0.4 eV too low to 1.4 eV too high. These figures are from before hydrogen was tethered to the anions in the melt. The channel's gap, which the barrier for electrons subtracts, is unchecked, as are the density, the permittivity and the bonds.", "properties": {}}, "caveats": ["By our own rule, a cell is partly crystallised if its cations' strongest Bragg peak is over half a perfect crystal's. Glassy ones have 0.15 to 0.4 of it, and some lie between.", "The hybrid's gaps of these glasses can miss those of real films by about 2 eV either way. Silica's is 9.9 eV against a measured 8.9 (Afanas'ev and Stesmans, 2000)."], "quench_ps": 13.8, "partly_crystallised": false, "density_g_cm3": 7.332, "optical_permittivity_zz": 3.862, "gap_ev": {"r2scan": 4.076, "hse06": 5.152, "dielectric_dependent_pbe0": 6.003, "dielectric_dependent_pbe0_with_vibrations": 5.873}, "cations": {"Hf": {"anions_around": 6.667, "median_bond_angstrom": 2.093}, "Ta": {"anions_around": 5.583, "median_bond_angstrom": 1.949}}, "largest_force_left_ev_angstrom": 0.04, "structure_from_learned_potential": {"lattice_angstrom": [[11.43, 0.0, 0.0], [0.0, 11.43, 0.0], [0.0, 0.0, 11.43]], "sites_fractional": [["O", 0.7506, 0.1911, 0.845], ["Ta", 0.5849, 0.4705, 0.2206], ["Ta", 0.373, 0.9259, 0.3583], ["O", 0.5885, 0.3053, 0.165], ["Ta", 0.3794, 0.5629, 0.9948], ["O", 0.9112, 0.3568, 0.9847], ["O", 0.6536, 0.3995, 0.7185], ["Hf", 0.9916, 0.2741, 0.3872], ["O", 0.878, 0.5028, 0.7284], ["O", 0.3332, 0.1274, 0.564], ["Ta", 0.2157, 0.7318, 0.1712], ["O", 0.8917, 0.0314, 0.6209], ["O", 0.0811, 0.9191, 0.637], ["O", 0.7596, 0.4297, 0.1959], ["O", 0.6418, 0.0981, 0.2966], ["Ta", 0.1562, 0.7754, 0.5649], ["O", 0.4254, 0.4651, 0.2662], ["O", 0.0456, 0.0671, 0.0704], ["Ta", 0.6329, 0.0617, 0.9111], ["O", 0.038, 0.7279, 0.475], ["O", 0.4828, 0.971, 0.4754], ["Ta", 0.7777, 0.6565, 0.3952], ["O", 0.3862, 0.2699, 0.8108], ["O", 0.4321, 0.955, 0.698], ["O", 0.5153, 0.1474, 0.9805], ["O", 0.7292, 0.4709, 0.925], ["O", 0.185, 0.431, 0.7072], ["O", 0.305, 0.7835, 0.3171], ["O", 0.2871, 0.8812, 0.8855], ["O", 0.8333, 0.9818, 0.26], ["Ta", 0.1422, 0.2903, 0.7826], ["O", 0.3836, 0.3944, 0.043], ["Ta", 0.1857, 0.0921, 0.1835], ["O", 0.986, 0.2903, 0.7829], ["O", 0.8084, 0.2662, 0.6399], ["O", 0.8512, 0.7354, 0.2663], ["O", 0.0046, 0.3808, 0.2381], ["Ta", 0.181, 0.0601, 0.5818], ["O", 0.0377, 0.3991, 0.4873], ["Ta", 0.9042, 0.4379, 0.1223], ["O", 0.4047, 0.4872, 0.6493], ["O", 0.778, 0.9735, 0.7945], ["O", 0.6922, 0.834, 0.1419], ["O", 0.291, 0.0588, 0.3127], ["O", 0.6177, 0.3595, 0.374], ["Ta", 0.4877, 0.3769, 0.7333], ["Hf", 0.3526, 0.228, 0.9837], ["O", 0.6603, 0.0917, 0.5477], ["O", 0.9037, 0.5557, 0.3822], ["Ta", 0.8393, 0.7504, 0.1039], ["Ta", 0.4918, 0.0805, 0.6017], ["O", 0.2233, 0.6157, 0.5277], ["Ta", 0.2661, 0.5815, 0.6982], ["O", 0.6426, 0.5921, 0.3156], ["O", 0.9292, 0.8786, 0.0663], ["Ta", 0.2834, 0.4113, 0.2052], ["O", 0.1361, 0.7557, 0.028], ["O", 0.5541, 0.9187, 0.8947], ["Ta", 0.7587, 0.1121, 0.6786], ["O", 0.839, 0.2054, 0.1763], ["O", 0.0851, 0.1505, 0.4962], ["O", 0.1415, 0.7008, 0.7121], ["O", 0.5884, 0.0988, 0.7474], ["O", 0.7519, 0.0414, 0.0301], ["Ta", 0.6622, 0.9221, 0.2746], ["Ta", 0.885, 0.051, 0.1249], ["O", 0.7426, 0.7063, 0.9726], ["O", 0.2616, 0.076, 0.0232], ["Hf", 0.0795, 0.5528, 0.4104], ["O", 0.2697, 0.2455, 0.1664], ["Ta", 0.9254, 0.9115, 0.7383], ["Hf", 0.1427, 0.923, 0.9837], ["O", 0.5574, 0.5559, 0.0779], ["Hf", 0.8221, 0.3559, 0.8222], ["Ta", 0.7013, 0.244, 0.2701], ["Ta", 0.6329, 0.5986, 0.9167], ["O", 0.1123, 0.6492, 0.2636], ["O", 0.4942, 0.9215, 0.2477], ["O", 0.1885, 0.2915, 0.9348], ["O", 0.3628, 0.6955, 0.1], ["Ta", 0.4225, 0.8345, 0.8167], ["O", 0.9183, 0.5978, 0.0874], ["O", 0.6576, 0.6498, 0.7558], ["Ta", 0.7941, 0.6267, 0.6701], ["O", 0.6757, 0.8166, 0.3897], ["O", 0.3708, 0.7208, 0.7032], ["O", 0.4973, 0.4814, 0.8706], ["O", 0.8134, 0.7302, 0.5393], ["Hf", 0.69, 0.3548, 0.5374], ["O", 0.8152, 0.2726, 0.4072], ["O", 0.0216, 0.95, 0.8596], ["O", 0.5256, 0.2692, 0.5966], ["O", 0.1871, 0.9147, 0.1666], ["O", 0.2502, 0.9106, 0.504], ["O", 0.7269, 0.5285, 0.5353], ["O", 0.2324, 0.534, 0.1083], ["O", 0.4786, 0.6963, 0.9114], ["O", 0.2774, 0.5723, 0.8693], ["O", 0.2035, 0.4395, 0.3386], ["O", 0.1707, 0.1334, 0.7297], ["O", 0.0652, 0.1501, 0.2736], ["O", 0.8896, 0.7528, 0.7437]]}, "structure_after_r2scan": {"lattice_angstrom": [[11.41, -0.191, -0.131], [-0.191, 11.109, 0.093], [-0.131, 0.093, 11.737]], "sites_fractional": [["O", 0.7461, 0.2003, 0.8385], ["Ta", 0.5837, 0.4729, 0.2174], ["Ta", 0.3761, 0.9213, 0.3634], ["O", 0.5803, 0.3031, 0.1688], ["Ta", 0.3813, 0.5685, 0.9996], ["O", 0.9135, 0.3636, 0.9861], ["O", 0.6536, 0.4106, 0.7124], ["Hf", 0.9858, 0.2606, 0.3743], ["O", 0.8822, 0.5085, 0.7262], ["O", 0.3297, 0.1309, 0.5563], ["Ta", 0.213, 0.7253, 0.1689], ["O", 0.8829, 0.0299, 0.616], ["O", 0.0758, 0.9156, 0.6307], ["O", 0.7574, 0.4319, 0.1943], ["O", 0.6464, 0.0944, 0.2955], ["Ta", 0.1496, 0.7701, 0.5623], ["O", 0.4265, 0.4725, 0.2626], ["O", 0.0564, 0.0733, 0.0539], ["Ta", 0.6476, 0.0641, 0.9098], ["O", 0.034, 0.7229, 0.4671], ["O", 0.4831, 0.9712, 0.4875], ["Ta", 0.7843, 0.6536, 0.3976], ["O", 0.3927, 0.2637, 0.8117], ["O", 0.4134, 0.9699, 0.7071], ["O", 0.5289, 0.1495, 0.9706], ["O", 0.7272, 0.473, 0.9221], ["O", 0.1744, 0.4277, 0.713], ["O", 0.3042, 0.7789, 0.3144], ["O", 0.2887, 0.8825, 0.8955], ["O", 0.837, 0.9854, 0.2552], ["Ta", 0.1363, 0.281, 0.7858], ["O", 0.38, 0.3954, 0.0496], ["Ta", 0.1863, 0.0866, 0.1797], ["O", 0.9802, 0.2771, 0.7985], ["O", 0.8128, 0.2788, 0.6427], ["O", 0.856, 0.7367, 0.2694], ["O", 0.0172, 0.382, 0.237], ["Ta", 0.1783, 0.0578, 0.5708], ["O", 0.0413, 0.3825, 0.4751], ["Ta", 0.9044, 0.4315, 0.1264], ["O", 0.3963, 0.4924, 0.6589], ["O", 0.7902, 0.9829, 0.7997], ["O", 0.6913, 0.8275, 0.1435], ["O", 0.2923, 0.051, 0.3091], ["O", 0.6189, 0.3577, 0.3712], ["Ta", 0.4877, 0.3854, 0.738], ["Hf", 0.365, 0.2293, 0.9809], ["O", 0.6581, 0.1281, 0.546], ["O", 0.9021, 0.5454, 0.3827], ["Ta", 0.8419, 0.7527, 0.1106], ["Ta", 0.4876, 0.0877, 0.6038], ["O", 0.2191, 0.614, 0.5346], ["Ta", 0.2588, 0.5833, 0.7094], ["O", 0.6483, 0.5938, 0.3126], ["O", 0.935, 0.8861, 0.075], ["Ta", 0.2784, 0.4151, 0.2118], ["O", 0.1302, 0.7481, 0.0288], ["O", 0.5618, 0.9169, 0.8914], ["Ta", 0.7617, 0.1191, 0.6774], ["O", 0.8443, 0.2218, 0.1799], ["O", 0.0838, 0.1375, 0.4734], ["O", 0.1331, 0.6953, 0.7108], ["O", 0.5981, 0.0843, 0.739], ["O", 0.7664, 0.0564, 0.0306], ["Ta", 0.6686, 0.918, 0.2728], ["Ta", 0.9025, 0.0625, 0.1309], ["O", 0.7493, 0.7123, 0.9747], ["O", 0.2768, 0.0747, 0.0367], ["Hf", 0.0808, 0.5464, 0.4084], ["O", 0.2556, 0.2481, 0.1797], ["Ta", 0.9256, 0.9108, 0.7356], ["Hf", 0.1421, 0.9195, 0.9831], ["O", 0.5603, 0.5601, 0.0758], ["Hf", 0.8261, 0.3657, 0.8254], ["Ta", 0.7024, 0.2471, 0.2693], ["Ta", 0.635, 0.6062, 0.9155], ["O", 0.1079, 0.6447, 0.2626], ["O", 0.4978, 0.9171, 0.2602], ["O", 0.1985, 0.2752, 0.9301], ["O", 0.3637, 0.7025, 0.0985], ["Ta", 0.4193, 0.8438, 0.8208], ["O", 0.9164, 0.5969, 0.0953], ["O", 0.6525, 0.6566, 0.7581], ["Ta", 0.78, 0.618, 0.6665], ["O", 0.6857, 0.8184, 0.3927], ["O", 0.3666, 0.7266, 0.7113], ["O", 0.4981, 0.4783, 0.8753], ["O", 0.8172, 0.7249, 0.5423], ["Hf", 0.6794, 0.3414, 0.5361], ["O", 0.8138, 0.2674, 0.406], ["O", 0.0303, 0.94, 0.8536], ["O", 0.5131, 0.2752, 0.601], ["O", 0.1804, 0.9082, 0.1653], ["O", 0.2472, 0.9063, 0.5015], ["O", 0.7203, 0.5242, 0.5304], ["O", 0.2284, 0.537, 0.1111], ["O", 0.4785, 0.6971, 0.9131], ["O", 0.2768, 0.5699, 0.8749], ["O", 0.2157, 0.4459, 0.3466], ["O", 0.1613, 0.1334, 0.7128], ["O", 0.0421, 0.1245, 0.2521], ["O", 0.8775, 0.7524, 0.7424]]}, "run_times": ["r²SCAN and HSE06 on the channel in our DFT code, 2 runs (3 to 12 atoms): 24 to 45 s each on 16 vCPUs (AMD EPYC, Intel Xeon).", "melt, quench and vibrations of the glass with PET-MAD, 6 runs (102 atoms): 1,448 to 2,273 s each on 4 vCPUs (AMD EPYC).", "r²SCAN relaxation of the glass in our DFT code, 6 runs (102 atoms): 154 to 651 s each on 16 vCPUs (AMD EPYC, Intel Xeon).", "levels of the glass in our DFT code, once with HSE06 and twice with dielectric-dependent PBE0, 6 runs (102 atoms): 283 to 591 s each on 16 vCPUs (AMD EPYC, Intel Xeon).", "melt and quench of the film with PET-MAD, 16 runs (131 atoms): 1,069 to 2,166 s each on 4 vCPUs (AMD EPYC, Intel Xeon).", "relaxation of the sheet on the film with PET-MAD and D3, 16 runs (167 atoms): 312 to 773 s each on 4 vCPUs (AMD EPYC, Intel Xeon).", "r²SCAN+rVV10 relaxation of the stack in our DFT code, 16 runs (167 atoms): 87 to 355 s each on 16 vCPUs (AMD EPYC, Intel Xeon)."]}